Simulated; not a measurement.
{"formula": "HfCuB", "space_group": "Cmcm", "property": "Bader charges", "method": {"name": "r²SCAN, with Bader's analysis of the density", "program": "our DFT code", "known_error": "In our tests on over 100 crystals, our DFT code's and VASP's mean charges of an element differed by 0.01 e in the median, and by about 0.3 e at most, in perchlorates, where our DFT code's match a calculation with all the electrons."}, "notes": ["A Bader charge is not an oxidation state: in a salt it's usually smaller, and in an alloy it also counts how the atoms share the space.", "Our own script averages the atoms' charges, and gives any maximum of the density on a bond between two like atoms of a non-metal or metalloid to those atoms.", "Electrons between the atoms, as in an electride, count as an atom's unless the density has a maximum there.", "The values leave out spin–orbit coupling."], "values": {"mean_charges_e": {"Hf": 1.63, "Cu": -0.49, "B": -1.14}, "mean_basin_volumes_Å3": {"Hf": 12.4, "Cu": 14.4, "B": 10.3}}, "structure": {"cell": {"a": 3.441, "b": 13.787, "c": 3.13}, "sites": [["Hf", "4c", 0, 0.0962, 0.25], ["Cu", "4c", 0, 0.2927, 0.25], ["B", "4c", 0, 0.4676, 0.25]], "relaxed_in": "r²SCAN", "starting_structure": "a calculated one from the Alexandria database"}, "ground_state": {"method": "r²SCAN", "program": "our DFT code", "energy_above_hull_meV_per_atom": 22, "magnetic_order": "none"}, "run_times": {"this_property": ["Our DFT code, r²SCAN single point with Bader charges (6 atoms, 1,152 k-points): 29 s on 4 vCPUs (AMD EPYC)."]}}